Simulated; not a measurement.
{"formula": "Nb5Ga3", "space_group": "I4/mcm", "property": "relaxed structure and ground state", "method": {"name": "B3LYP", "program": "dft", "in_general": "The crystal is relaxed with density functional theory in a plane-wave PAW code, using B3LYP, a hybrid functional that was fitted to molecules, with a fifth of exact exchange, with spin. DFT starts from a learned potential's guess (PET-MAD or PET-OMat) where that lies near the starting structure, and from the starting structure too where the guess goes far. A few collinear magnetic orders are tried wherever a moment survives, and the relaxation keeps the starting symmetry unless such an order lowers it. All this is at 0 K, for perfectly ordered crystals, without zero-point energy, spin–orbit coupling, a Hubbard U or long-range dispersion forces. Here r²SCAN relaxes each crystal first and searches its magnetic orders. B3LYP then relaxes it again on a coarser k-mesh, and its energy is corrected to the usual mesh by the change that r²SCAN shows between the two. In HSE06, where we tested it, that leaves an error of about 2 meV per atom in an insulator, and up to 20 in a metal. Where both functionals give a crystal no moments and a gap of over 0.15 eV, and r²SCAN shows that the coarser mesh displaces its structure, that is corrected in the same way."}, "notes": ["B3LYP began from r²SCAN's result, and ran on a coarser k-mesh. Its energy is corrected to the usual mesh by the change that r²SCAN shows between the two, which in a metal leaves it uncertain by 5 to 20 meV per atom."], "values": {"volume_Å3_per_atom": 17.26, "density_g_per_cm3": 8.1, "formation_energy_eV_per_atom": -0.36, "band_gap_eV": 0.0, "magnetic_order": "none"}, "structure": {"cell": {"a": 10.414, "c": 5.094}, "sites": [["Nb", "4b", 0, 0.5, 0.25], ["Nb", "16k", 0.0743, 0.2212, 0], ["Ga", "4a", 0, 0, 0.25], ["Ga", "8h", 0.1661, 0.6661, 0]], "relaxed_in": "B3LYP", "starting_structure": "a calculated one from the Alexandria database", "before_relaxation": {"space_group": "I4/mcm", "cell": {"a": 10.311, "c": 5.068}, "sites": [["Nb", "4b", 0, 0.5, 0.25], ["Nb", "16k", 0.0754, 0.2207, 0], ["Ga", "4a", 0, 0, 0.25], ["Ga", "8h", 0.1652, 0.6652, 0]]}}, "notes_on_the_results": {"notes": ["Relaxed Nb₅Ga₃: space group I4/mcm, 16 atoms in the primitive cell, 17.26 Å³ per atom, 8.10 g/cm³", "Neighbours: Nb1 has 10 Nb (2 at 2.55 and 8 at 3.26 Å) and 4 Ga at 2.76 Å. Nb2 has 6 Ga at 2.74 to 2.96 Å and 9 Nb at 2.98 to 3.44 Å. Ga1 has 2 Ga at 2.55 Å and 8 Nb at 2.74 Å. Ga2 has 10 Nb (4 at 2.76, 2 at 2.77 and 4 at 2.96 Å).", "Formation energy: −0.360 eV per atom, from bcc Nb (space group Im-3m) and α-Ga (space group Cmce).", "Magnetism: no moments. No lower state with moments came from a search in r²SCAN, or from a start with high spins in B3LYP.", "r²SCAN had relaxed the crystal to 16.81 Å³ per atom.", "Band gap (B3LYP): none, so it is a metal."]}, "run_times": {"this_calculation": ["The learned potential PET-MAD, first guess at the structure, which DFT may not use (16 atoms): 9 s on 4 vCPUs (Intel Xeon).", "r²SCAN single point, 8 runs (16 atoms): from 5 s (45 k-points) to 20 s (160 k-points, spin-polarised, light settings) on 4 vCPUs (AMD EPYC), summing to 2.0 min.", "r²SCAN single point, 5 runs (spin-polarised, light settings): from 10 s to 19 s (both of those: 16 atoms, 160 k-points) on 16 vCPUs (AMD EPYC), summing to 76 s.", "r²SCAN relaxation (16 atoms, 160 k-points, 5 steps): 42 s on 16 vCPUs (Intel Xeon).", "B3LYP single point, 3 runs (16 atoms, 45 k-points): from 2.6 min (spin-polarised) to 3.9 min on 16 vCPUs, summing to 10 min.", "B3LYP relaxation (16 atoms, 45 k-points, 6 steps): 4.8 min on 16 vCPUs (AMD EPYC).", "Together these used 4.7 vCPU-hours."]}}